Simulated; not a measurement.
{"formula": "SrMgIn", "space_group": "P-62m", "property": "relaxed structure and formation energy", "method": {"name": "r²SCAN", "program": "dft", "known_error": "On alloys and other crystals with few anions or none in our tests, it missed measured formation enthalpies by 0.05 eV per atom and volumes by 1.5% on average. Its competing phases and elements may have used any of our builds. Put on one zero, their energies agreed within 0.13 meV per atom in nine of ten, but about one magnetic run in fifty ended in another state."}, "notes": ["The hull is built from a list of measured and predicted phases of these elements, in the same method. Most of those were relaxed by a learned potential and then loosely by DFT, which in a few left the potential's cell as it was.", "The states at the Fermi level are averaged over about 0.1 eV.", "A label such as In1 counts that element's sites, in the structure's order.", "The formation energy is relative to fcc Sr (ferromagnetic in r²SCAN, unlike the real metal; the moments lower that metal by about 8 meV per Sr atom), hcp Mg and tetragonal In."], "caution": "Some of these results are doubtful; see the notes after them.", "structure": {"cell": {"a": 8.254, "c": 4.68}, "sites": [["Sr", "3f", 0.4173, 0, 0], ["Mg", "3g", 0.7609, 0, 0.5], ["In", "1a", 0, 0, 0], ["In", "2d", "1/3", "2/3", 0.5]], "relaxed_in": "r²SCAN", "before_relaxation": {"source": "a calculated one from the Alexandria database", "space_group": "P-62m", "cell": {"a": 8.403, "c": 4.556}, "sites": [["Sr", "3f", 0.4128, 0, 0], ["Mg", "3g", 0.7547, 0, 0.5], ["In", "1a", 0, 0, 0], ["In", "2d", "1/3", "2/3", 0.5]]}}, "values": {"formation_energy_eV_per_atom": -0.392, "energy_above_hull_meV_per_atom": 36, "cohesive_energy_eV_per_atom": 2.36, "band_gap_eV": 0.0, "states_at_fermi_level_per_eV_per_atom": 0.63, "unenhanced_sommerfeld_coefficient_mJ_per_K2_per_mol_of_atoms": 1.49, "density_g_per_cm3": 4.09, "volume_Å3_per_atom": 30.69, "magnetic_order": "antiferromagnetic", "kind_of_order_is_decided_in_this_method": true, "net_moment_μB_per_formula_unit": 0.0, "dimensions_of_bonding": 3, "is_polar": false, "nearest_neighbours_Å": {"Mg–In": 3.06, "Sr–In": 3.41}, "neighbours": {"Sr": "5 In (4 at 3.41 and 1 at 3.44 Å) and 6 Mg (2 at 3.68 and 4 at 3.80 Å)", "Mg": "4 In (2 at 3.06 and 2 at 3.21 Å), 2 Mg at 3.42 Å and 6 Sr (2 at 3.68 and 4 at 3.80 Å)", "In1": "6 Mg at 3.06 Å and 3 Sr at 3.44 Å", "In2": "3 Mg at 3.21 Å and 6 Sr at 3.41 Å"}, "lowest_mixture_of_other_formulas": [{"formula": "Sr3Mg2In3", "space_group": "Cmcm", "share_of_atoms": 0.485, "formation_energy_eV_per_atom": -0.431, "structure_is_from": "Alexandria"}, {"formula": "Sr3Mg4In4", "space_group": "Immm", "share_of_atoms": 0.333, "formation_energy_eV_per_atom": -0.394, "structure_is_from": "Alexandria"}, {"formula": "Sr2Mg3In", "space_group": "R-3m", "share_of_atoms": 0.182, "formation_energy_eV_per_atom": -0.254, "structure_is_from": "Alexandria"}], "energy_above_that_mixture_meV_per_atom": -6}, "notes_on_the_results": {"notes": ["DFT reaches this structure both by itself and after a learned potential has taken the relaxation's first steps. No distortion of lower symmetry was looked for, except any that an order of spins or orbitals brings, so the crystal may be unstable against one.", "The crystal lies 36 meV per atom above another structure of this formula, one built by analogy with a form of SrMgPt, in space group P4/nmm. That structure has a formation energy of −0.428 eV per atom and 31.3 Å³ per atom, and is listed with 6 atoms in its primitive cell. On its own mesh of k-points, that structure's gap is zero in r²SCAN.", "Only some starts reach its moments, and DFT often gives such a metal moments that the real one lacks, so this one's may not be real."]}, "run_times": {"relaxation_and_ground_state": ["The learned potential PET-MAD, first guess at the structure, which DFT may not use (9 atoms): 18 s on 4 vCPUs (AMD EPYC).", "r²SCAN single point, 10 runs (9 atoms): from 11 s (200 k-points, light settings) to 44 s (200 k-points, spin-polarised, light settings) on 4 vCPUs (Intel Xeon), summing to 4.6 min.", "r²SCAN single point, 7 runs (18 atoms, spin-polarised): from 12 s (100 k-points, light settings) to 97 s (216 k-points) on 16 vCPUs, summing to 5.0 min.", "r²SCAN relaxation, 4 runs: from 9 s (9 atoms, 200 k-points, 8 steps) to 2.0 min (18 atoms, 216 k-points, spin-polarised, 5 steps) on 16 vCPUs, summing to 3.1 min.", "r²SCAN relaxation (9 atoms, 96 k-points, 3 steps): 12 s on 4 vCPUs (Intel Xeon).", "r²SCAN single point with band energies (18 atoms, 216 k-points, bands at 72 k-points, spin-polarised): 2.9 min on 16 vCPUs (Intel Xeon).", "Together these used 3.3 vCPU-hours."]}}